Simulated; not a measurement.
{"formula": "ZnMo2O7", "space_group": "P2_1", "property": "point defect", "of": {"defect": "Zn on Mo's site", "site_is_one_of": [["Mo", "2a", 0.3249, 0.4749, 0.8893], ["Mo", "2a", 0.3853, 0.6155, 0.3385]]}, "method": {"name": "r²SCAN supercell at one k-point, searched from several starting structures in PBEsol, corrected for its size, and set against HSE06's band edges", "program": "VASP 6.6.1, with our DFT code for the band edges and the permittivity, and pydefect 0.10.1 for the correction"}, "notes": ["Charges from +4 to −4 were calculated, in a supercell of 60 atoms whose images lie 9.8 Å apart. There, at one mean-value k-point, away from Γ, VASP relaxed 30 defect structures with PBEsol, and then, with r²SCAN, the best at each charge that the defect held. A relaxation stops, often at its first step in the second functional, once it is predicted to gain under 4 meV more in the first or 8 meV in the second, and that gain is counted. One that runs out of steps may have up to 50 meV left. The size correction (after Kumagai and Oba) uses a static permittivity of 6.3 to 8.3 by axis.", "The remaining notes are on the crystal's structure and ground state.", "In a wide-gap oxide of Ti, V, Nb, Ta, Mo or W, the gap in r²SCAN is typically 0 to 15% below the measured edge of absorption, by our tests."], "caution": "Some of these results are doubtful; see the notes after them.", "values": {"stable_charges": null, "transition_levels": null, "formation_energy_with_fermi_level_at_valence_band_top_eV": null, "formation_energy_with_fermi_level_in_mid_gap_eV": null}, "structure": {"cell": {"a": 5.303, "b": 8.843, "c": 7.757, "beta": 84.76}, "sites": [["Zn", "2a", 0.148, 0, 0.3988], ["Mo", "2a", 0.3249, 0.4749, 0.8893], ["Mo", "2a", 0.3853, 0.6155, 0.3385], ["O", "2a", 0.0248, 0.5058, 0.8195], ["O", "2a", 0.1965, 0.4894, 0.4658], ["O", "2a", 0.2543, 0.7882, 0.409], ["O", "2a", 0.3099, 0.0889, 0.5983], ["O", "2a", 0.4023, 0.2853, 0.8654], ["O", "2a", 0.3266, 0.5333, 0.1191], ["O", "2a", 0.4558, 0.0772, 0.244]], "relaxed_in": "r²SCAN", "starting_structure": "a calculated one from the Alexandria database"}, "ground_state": {"method": "r²SCAN", "program": "our DFT code", "energy_above_hull_meV_per_atom": 52, "magnetic_order": "none"}, "notes_on_the_results": {"notes": ["The band edges are HSE06's, by our DFT code, 4.9 eV apart. Aligned by the mean electrostatic potential, HSE06's valence-band top lies 0.84 eV below r²SCAN's, and its conduction-band bottom 0.35 eV above r²SCAN's, whose gap is 3.66 eV with the supercell's settings. Unless it is said below, a deep level stays put while those edges move, so its depth changes by that edge's shift.", "The defect's levels aren't settled, since at a charge of +4, +3, +2, −2 and −4 the whole cell rearranged. Started from the same rearrangement, the perfect supercell gains nothing that matters in PBEsol, so the rearrangement is the defect's own, and reaches too far for this cell.", "The study goes on without counting those runs of the defect, so none of the numbers below is settled. That leaves no calculated state at a charge of +3, +2 and −4, though one there may be stable. It may lie far lower, so any formation energy below may be far too high, and any charge beyond those that were calculated is a guess. As the Fermi level rises through the gap, the defect's charge goes from +4 to +1, then 0, then −1, then −2. (+4/+1) isn't settled: at a charge of +3, a state that holds its electron may be missing. The charge of +1 may not be stable at all, since the state at a charge of +2 may lie lower. (+1/0) lies 2.51 eV above the valence-band top and 2.34 eV below the conduction-band bottom. (0/−1) lies 2.86 eV above the valence-band top and 1.99 eV below the conduction-band bottom. (−1/−2) lies 3.59 eV above the valence-band top and 1.27 eV below the conduction-band bottom.", "At a charge of −2, it has 3 O at 1.79 to 1.94 Å, where Mo had 4 O at 1.73 to 1.86 Å (of which 1 O is now 2.68 Å away), and lies 0.5 Å off the site, and 2 O atoms have moved 1.0 to 1.2 Å off their sites, and two O have formed a bond of 1.49 Å. At a charge of −1, with one unpaired electron and 92% of the atoms' spin on two O, it has 3 O at 1.77 to 2.09 Å, where Mo had 4 O at 1.73 to 1.86 Å (of which 1 O is now 2.80 Å away), and lies 1.0 Å off the site, and 2 O atoms have moved 1.2 to 1.3 Å off their sites, and two O have formed a bond of 1.35 Å. At a charge of 0, with two unpaired electrons and 89% of the atoms' spin on two O, it has 2 O at 1.74 to 1.80 Å, where Mo had 4 O at 1.73 to 1.86 Å (of which 2 O are now 2.32 to 2.94 Å away), and lies 1.6 Å off the site, and 2 O atoms have moved 1.4 to 1.5 Å off their sites, and two O have formed a bond of 1.23 Å. At a charge of +1, with one unpaired electron and 97% of the atoms' spin on two O, it has 3 O at 1.84 to 1.91 Å, where Mo had 4 O at 1.73 to 1.86 Å (of which 2 O are now 2.74 to 3.19 Å away), and lies 2.3 Å off the site, and one O atom has moved 2.0 Å off its site, and two O have formed a bond of 1.30 Å. At a charge of +4, with two unpaired electrons and 69% of the atoms' spin on three O, it has 4 O at 1.85 to 2.06 Å, where Mo had 4 O at 1.73 to 1.86 Å (of which 1 O is now 2.84 Å away), and lies 1.5 Å off the site, and 2 O atoms have moved 1.6 to 1.8 Å off their sites, and two O have formed a bond of 1.35 Å.", "Formation energy, not settled: 5.14 eV with the Fermi level in mid-gap (1.88 eV at the valence-band top and 1.97 eV at the conduction-band bottom), under the conditions of growth that favour the defect most, with chemical potentials, counted from the elements at 0 K, of −2.52 eV for Zn and −4.98 eV for Mo, in equilibrium with O₂ gas at 1000 K and 1 bar, solid MoO₃ from the Materials Project and solid ZnMoO₄ from the Materials Project. Under the conditions that favour it least, it costs 0.24 eV more. These energies put the crystal 52 meV per atom above its competing phases of other formulas, so it is taken as level with them, which narrows the chemical potentials' range or fixes them.", "At a charge of 0 the defect can capture a hole from the valence-band top, which frees 2.51 eV. Its luminescence isn't settled, since its levels aren't, so these numbers are only for information. The atoms then move, by 15.9 amu^½ Å in mass-weighted distance, and give 1.62 eV to phonons, so the emission peaks at 0.89 eV. Of that relaxation, 0.40 eV is the correction for the cell's size, mostly for the ions' polarisation beyond it. The motion and its forces are only those within the cell. By the forces that set off that motion, the phonons' mean energy is 32 meV, and so the Huang–Rhys factor is 52. That makes the band 0.53 eV wide at half its height in the cold, and 0.72 eV at 300 K. The two states' parabolas cross 0.12 eV up, which is the classical barrier to capture without light. Any error in HSE06's gap passes into these energies.", "At a charge of +4, +3, +2, +1, 0, −2 and −4 at least one starting structure didn't settle, or rearranged the whole cell, and is left out. It didn't settle on every site, so a lower one may have been missed.", "These further numbers aren't settled. States at a charge of +4, +3, +2, −2 and −4 aren't counted, since the whole cell rearranged. If they are counted, then by r²SCAN's own states, at +4, +3, +2, +1, 0, −1, −2 and −4, (+3/+2) lies 0.31 eV inside the valence band, (+4/+2) lies 0.16 eV above the valence-band top, the metastable (+4/+3) lies 0.62 eV above the valence-band top, (+2/+1) lies 1.03 eV above the valence-band top, (−1/−2) lies 1.61 eV below the conduction-band bottom, (−2/−4) lies 0.44 eV below the conduction-band bottom and the uncounted state at a charge of +3 misses being stable by 0.46 eV.", "Each charge's spin was chosen at a k-point that splits degenerate levels, and in PBEsol unless another came close there, so a higher one may be the true one. At a charge of +1 it has moved so far that it is really an interstitial beside a vacancy. This Zn has no valence electron left to give once the defect's charge is −4, so at −2 the further holes are on the host's atoms. Only the nearest neighbours are listed, so longer bonds may be left out.", "The remaining notes are on the crystal's structure and ground state.", "The crystal's relaxation moved far from the starting structure."], "on_the_method": {"known_error": "This sort of defect wasn't checked systematically, but donors' levels deeper than 0.1 eV were 0.4 eV from measured ones on average, and anion vacancies' 0.6 eV; formation energies were 0.5 eV off for Schottky and Frenkel pairs, nearly all in halides, and a like calculation of neutral oxygen vacancies was 0.8 eV off."}}, "run_times": {"this_property": ["Our DFT code, r²SCAN single point (20 atoms, 36 k-points): 18 s on 4 vCPUs (AMD EPYC).", "Our DFT code, HSE06 single point with band energies (20 atoms, 20 k-points, bands at 4 k-points): 2.8 min on 16 vCPUs (Intel Xeon).", "Our DFT code, r²SCAN single point with band energies (20 atoms, 60 k-points, bands at 4 k-points): 26 s on 4 vCPUs (AMD EPYC).", "Our DFT code, r²SCAN DFPT Γ-point phonons, permittivity and Born charges with their ground state (20 atoms, 36 k-points, further k-points of its own for the field's response): 78 s on 16 vCPUs (AMD EPYC).", "pydefect, finite-size charge corrections, 41 runs: 2 to 3 s each on 4 vCPUs, summing to 99 s.", "Its runs, timed or not, include those on the perfect crystal, and any on an element, but not those behind its hull of competing phases."]}}